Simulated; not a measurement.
{"formula": "K2AgBiF6", "space_group": "P2_1/c", "property": "orbital make-up of the electronic states", "method": {"name": "r²SCAN, with Löwdin's projections of the states", "program": "our DFT code", "known_error": "In our tests on 61 crystals, our DFT code and VASP agreed within 0.05 eV on a centre and 1 point on a share nine times in ten, but another choice of orbitals often changes a share by 10 to 60% of itself, and typically moves a centre by 0.1 eV, or by 0.3 for an early metal's d and 0.7 for a metal's p."}, "notes": ["Our DFT code projects the states on free atoms' orbitals, made orthogonal by Löwdin's method, and our own script averages over energy, so counts and shares are approximate.", "A shell's centre is the mean energy of the middle 80% of its filled states, over all its element's atoms, and its marks are the means around their 10% and 90% points. Its count includes its share of the bonds, so a formally empty shell has one too.", "What a shell has below the lowest energy that is counted, as in the 2s bands of N, O and F, is left out, so its count can be short.", "Energies are from the valence-band top, and states are counted down to −12 eV, or −17 for K 3p and Bi 6s. A shell may have gaps between its marks, so its centre is a mean and needn't be a level. Weight in a distant band can pull a mark far out, and the centre too.", "The shares of the highest filled and the lowest empty state are means over any states that are degenerate with them. Those within 0.3 eV can differ, since a flatter band nearby can outweigh that state.", "These states are calculated without spin–orbit coupling, which would split Bi 6p.", "The remaining notes are on the crystal's structure and ground state.", "r²SCAN puts Cu's and Ag's filled d levels too high, so such a compound's gap is typically 1 to 2 eV too narrow, and can close.", "With spin–orbit coupling a gap in r²SCAN is usually too narrow, so it needn't be nearer the real one than the gap without."], "caution": "Some of these results are doubtful; see the notes after them.", "structure": {"cell": {"a": 6.259, "b": 6.525, "c": 10.625, "beta": 123.79}, "sites": [["K", "4e", 0.2217, 0.0579, 0.7444], ["Ag", "2a", 0, 0, 0], ["Bi", "2d", 0.5, 0, 0.5], ["F", "4e", 0.1593, 0.1918, 0.4494], ["F", "4e", 0.2427, 0.7209, 0.4314], ["F", "4e", 0.376, 0.055, 0.2581]], "relaxed_in": "r²SCAN", "starting_structure": "a calculated one from the Alexandria database"}, "values": {"filled_shells": {"K 3p": {"electrons_per_atom": 6.0, "centre_eV": -12.29, "lower_mark_eV": -12.3, "upper_mark_eV": -12.2}, "Ag 4d": {"electrons_per_atom": 10.0, "centre_eV": -1.07, "lower_mark_eV": -2.7, "upper_mark_eV": -0.4}, "Bi 6s": {"electrons_per_atom": 1.8, "centre_eV": -8.47, "lower_mark_eV": -10.2, "upper_mark_eV": -1.5}, "Bi 6p": {"electrons_per_atom": 1.0, "centre_eV": -5.25, "lower_mark_eV": -5.5, "upper_mark_eV": -3.7}, "F 2p": {"electrons_per_atom": 5.7, "centre_eV": -3.88, "lower_mark_eV": -5.2, "upper_mark_eV": -2.9}}, "shares_within_0.3_eV_of_the_valence_band_top_percent": {"Ag 4d": 62, "F 2p": 30, "Bi 6s": 6, "Bi 6p": 1, "the rest": 1}, "shares_within_0.3_eV_of_the_conduction_band_bottom_percent": {"Bi 6p": 33, "F 2p": 9, "Bi 6s": 1, "the rest": 57}, "shares_of_the_highest_filled_state_percent": {"Ag 4d": 57, "F 2p": 35, "Bi 6s": 8, "the rest": 1}, "shares_of_the_lowest_empty_state_percent": {"Bi 6p": 34, "F 2p": 8, "the rest": 57}}, "ground_state": {"method": "r²SCAN", "program": "our DFT code", "energy_above_hull_meV_per_atom": 48, "magnetic_order": "none"}, "notes_on_the_results": {"notes": ["The highest energy at which K 3p holds most of the states is −12.18 eV, and the next band begins 1.95 eV above that.", "The rest of the states lies in shells that aren't named, such as most elements' outer s, or in no orbital, as between the atoms. At the conduction-band bottom it is so large that the named shells are a poor description. Most metals' empty p shells aren't projected on, so their neighbours' counts and shares take in part of that weight."]}, "run_times": {"this_property": ["Our DFT code, r²SCAN single point with density of states (20 atoms, 48 k-points, 567-point k-mesh for the density of states): 50 s on 16 vCPUs (Intel Xeon)."]}}